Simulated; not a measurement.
{"formula": "HgCdTe2", "space_group": "Cm", "property": "surface energy and band edges", "of": {"face": "(0 1 0)", "termination": "HgCdTe2, with HgCdTe2 at 2.31 Å beneath it as cut"}, "method": {"name": "r²SCAN+rVV10 on a slab, with HSE06 for the band edges that are marked so", "program": "dft", "known_error": "In our tests on ten faces, ionisation energies were on average 0.4 eV off in HSE06 and 0.8 in r²SCAN, and up to 1.1 and 1.7 too low (MgO), and seven faces' affinities 0.3 and 0.4 eV off on average, and up to 0.9 and 1.2; the surface energy is untested."}, "notes": ["The cut breaks 3.3 Cd–Te (2.82 Å) and 3.3 Hg–Te (2.83 Å) bonds per nm², for the two new faces together.", "The slab is bare and stoichiometric. A learned potential (PET-OMat) chose its cut and starting positions, from which r²SCAN+rVV10 relaxed it, with its middle held. A reconstruction may have been missed.", "The remaining notes are on the crystal's structure and ground state.", "The ground state's two gaps alone don't show whether spin–orbit coupling has inverted the bands.", "With spin–orbit coupling a gap in r²SCAN+rVV10 is usually too narrow, unless the bands are inverted, so it needn't be nearer the real one than the gap without."], "caution": "Some of these results are doubtful; see the notes after them.", "structure": {"cell": {"a": 15.299, "b": 4.614, "c": 7.979, "beta": 100.05}, "sites": [["Hg", "2a", 0, 0, 0], ["Hg", "2a", 0.25, 0, 0.7497], ["Cd", "2a", 0.5001, 0, 0.4996], ["Cd", "2a", 0.7501, 0, 0.2491], ["Te", "2a", 0.1878, 0, 0.0629], ["Te", "2a", 0.4376, 0, 0.812], ["Te", "2a", 0.6872, 0, 0.5613], ["Te", "2a", 0.9374, 0, 0.3134]], "relaxed_in": "r²SCAN+rVV10", "starting_structure": "a calculated one from the Alexandria database", "slab": {"atoms": 64, "thickness_A": 18.5, "surface_cell": {"a": 7.98, "b": 15.3, "gamma": 100.0}}}, "values": {"surface_energy_J_per_m2": 0.31, "ionisation_energy_eV": 5.25, "electron_affinity_eV": 4.93, "ionisation_energy_hse06_eV": 5.46, "electron_affinity_hse06_eV": 4.74, "gap_at_face_eV": 0.32, "tensile_surface_stress_averaged_over_directions_N_per_m": 0.3, "outer_atoms_move_out_from_slab_middle_A": {"Hg": -0.62, "Cd": -0.61, "Te": 0.24}}, "ground_state": {"method": "r²SCAN+rVV10", "program": "dft", "energy_above_hull_meV_per_atom": 5, "magnetic_order": "none"}, "notes_on_the_results": {"notes": ["The values leave out spin–orbit coupling, which takes the crystal's gap from 0.32 to 0.07 eV, and can move both band edges. If it inverts the bands, the real face may have states that cross the gap.", "The remaining notes are on the crystal's structure and ground state.", "In r²SCAN+rVV10, a gap as narrow as this crystal's is often half the real one, or less."]}, "run_times": {"this_property": ["The learned potential PET-OMat, first guess at the structure, which DFT may not use (8 atoms): 10 s on 4 vCPUs (Intel Xeon).", "The learned potential PET-OMat, screening and relaxations of candidate slabs, 4 runs (at most 128 atoms): from 28 s (1 face) to 2.8 min (16 faces) on 16 vCPUs, summing to 4.5 min.", "r²SCAN+rVV10 relaxation in a fixed cell, 9 runs (cell with vacuum): from 38 s (16 atoms, 15 k-points, 6 steps) to 3.7 min (64 atoms, 5 k-points, 8 steps) on 16 vCPUs (AMD EPYC), summing to 15 min.", "r²SCAN+rVV10 single point, 28 runs: from 17 s (8 atoms, 210 k-points) to 4.5 min (64 atoms, 36 k-points, cell with vacuum) on 16 vCPUs, summing to 44 min.", "r²SCAN+rVV10 single point, 4 runs: from 25 s (8 atoms, 120 k-points) to 42 s (16 atoms, 15 k-points, cell with vacuum) on 4 vCPUs (AMD EPYC), summing to 2.2 min.", "r²SCAN+rVV10 single point with band energies, 3 runs (64 atoms, cell with vacuum): from 3.6 min (14 k-points, bands at 13 k-points) to 4.5 min (8 k-points, bands at 17 k-points) on 16 vCPUs (AMD EPYC), summing to 12 min.", "r²SCAN+rVV10 single point with band energies, 2 runs (8 atoms, bands at 1 k-point): 14 s (64 k-points) and 17 s (80 k-points) on 4 vCPUs (AMD EPYC).", "HSE06 single point (8 atoms, 64 k-points): 17 s on 16 vCPUs (AMD EPYC).", "HSE06 single point, 2 runs (40 atoms, cell with vacuum): 30 min (6 k-points) and 36 min (4 k-points) on 32 vCPUs (AMD EPYC).", "HSE06 single point, 2 runs (cell with vacuum): 15 min (16 atoms, 15 k-points) and 75 min (40 atoms, 4 k-points) on 16 vCPUs (AMD EPYC).", "Together these used 80 vCPU-hours.", "These runs were for 7 cuts of its faces together."]}}